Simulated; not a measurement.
{"formula": "BaCaMgAsP", "space_group": "Cmc2_1", "property": "orbital make-up of the electronic states", "method": {"name": "r²SCAN+rVV10, with Löwdin's projections of the states", "program": "our DFT code", "known_error": "In our tests on 61 crystals, our DFT code and VASP agreed within 0.05 eV on a centre and 1 point on a share nine times in ten, but another choice of orbitals often changes a share by 10 to 60% of itself, and typically moves a centre by 0.1 eV, or by 0.3 for an early metal's d and 0.7 for a metal's p."}, "notes": ["Our DFT code projects the states on free atoms' orbitals, made orthogonal by Löwdin's method, and our own script averages over energy, so counts and shares are approximate.", "A shell's centre is the mean energy of the middle 80% of its filled states, over all its element's atoms, and its marks are the means around their 10% and 90% points. Its count includes its share of the bonds, so a formally empty shell has one too.", "Energies are from the valence-band top, and states are counted down to −17 eV. A shell may have gaps between its marks, so its centre is a mean and needn't be a level. Weight in a distant band can pull a mark far out, and the centre too.", "The shares of the highest filled and the lowest empty state are means over any states that are degenerate with them. Those within 0.3 eV can differ, since a flatter band nearby can outweigh that state.", "The rest of the states lies in shells that aren't named, such as most elements' outer s, or in no orbital, as between the atoms. Most metals' empty p shells aren't projected on, so their neighbours' counts and shares take in part of that weight.", "The empty d shells of Ba and Ca are projected on for the shares, and not for the counts.", "The d shells of Ba and Ca are wide enough to take in part of the neighbours' states, so their weight in the filled states can be too high.", "These states are calculated without spin–orbit coupling, which would split Ba 5p."], "caution": "The crystal's structure or ground state is in some doubt; see the notes after the results.", "structure": {"cell": {"a": 4.394, "b": 17.381, "c": 7.118}, "sites": [["Ba", "4a", 0, 0.2018, 0], ["Ca", "4a", 0, 0.0287, 0.309], ["Mg", "4a", 0, 0.4066, 0.1412], ["As", "4a", 0, 0.4443, 0.5171], ["P", "4a", 0, 0.1613, 0.5511]], "relaxed_in": "r²SCAN+rVV10", "starting_structure": "a calculated one from the Open Quantum Materials Database"}, "values": {"filled_shells": {"Ba 5p": {"electrons_per_atom": 6.0, "centre_eV": -13.25, "lower_mark_eV": -13.5, "upper_mark_eV": -12.7}, "As 4s": {"electrons_per_atom": 1.8, "centre_eV": -9.7, "lower_mark_eV": -10.1, "upper_mark_eV": -8.4}, "As 4p": {"electrons_per_atom": 5.0, "centre_eV": -1.57, "lower_mark_eV": -3.2, "upper_mark_eV": -0.7}, "P 3p": {"electrons_per_atom": 5.0, "centre_eV": -1.62, "lower_mark_eV": -3.0, "upper_mark_eV": -0.9}}, "shares_within_0.3_eV_of_the_valence_band_top_percent": {"As 4p": 58, "P 3p": 27, "Ca 3d": 6, "Ba 5d": 6, "the rest": 4}, "shares_within_0.3_eV_of_the_conduction_band_bottom_percent": {"Ba 5d": 58, "Ca 3d": 23, "As 4p": 2, "P 3p": 2, "the rest": 14}, "shares_of_the_highest_filled_state_percent": {"As 4p": 61, "P 3p": 29, "Ca 3d": 5, "Ba 5d": 1, "the rest": 4}, "shares_of_the_lowest_empty_state_percent": {"Ba 5d": 56, "Ca 3d": 27, "P 3p": 2, "the rest": 15}}, "ground_state": {"method": "r²SCAN+rVV10", "program": "our DFT code", "energy_above_hull_meV_per_atom": 4, "magnetic_order": "none"}, "notes_on_the_results": {"notes": ["The highest energy at which Ba 5p holds most of the states is −13.01 eV, and the next band begins 2.65 eV above that.", "The remaining notes are on the crystal's structure and ground state.", "At its size, the gap in r²SCAN+rVV10 is typically 20 to 40% too narrow, by our tests, and can be under half the real one."]}, "run_times": {"this_property": ["Our DFT code, r²SCAN+rVV10 single point with density of states, 2 runs (10 atoms, 144 k-points, 1,352-point k-mesh for the density of states): 52 to 68 s each on 16 vCPUs (AMD EPYC).", "Of these, the runs added for the analysis of the shells (methods run: r²SCAN+rVV10) used 18 vCPU-minutes.", "Of these, the runs added for the analysis of the band edges (methods run: r²SCAN+rVV10) used 14 vCPU-minutes.", "A calculation may also rest on runs that weren't added for it."]}}